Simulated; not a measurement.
{"formula": "C4H7K3O12P2", "space_group": "P-1", "property": "orbital make-up of the electronic states", "method": {"name": "r²SCAN+rVV10, with Löwdin's projections of the states", "program": "our DFT code", "known_error": "In our tests on 61 crystals, our DFT code and VASP agreed within 0.05 eV on a centre and 1 point on a share nine times in ten, but another choice of orbitals often changes a share by 10 to 60% of itself, and typically moves a centre by 0.1 eV, or by 0.3 for an early metal's d and 0.7 for a metal's p."}, "notes": ["Our DFT code projects the states on free atoms' orbitals, made orthogonal by Löwdin's method, and our own script averages over energy, so counts and shares are approximate.", "A shell's centre is the mean energy of the middle 80% of its filled states, over all its element's atoms, and its marks are the means around their 10% and 90% points. Its count includes its share of the bonds, so a formally empty shell has one too.", "What a shell has below the lowest energy that is counted, as in the 2s bands of N, O and F, is left out, so its count can be short.", "Energies are from the valence-band top, and states are counted down to −12 eV, or −17 for K 3p. A shell may have gaps between its marks, so its centre is a mean and needn't be a level. Weight in a distant band can pull a mark far out, and the centre too.", "The shares of the highest filled and the lowest empty state are means over any states that are degenerate with them. Those within 0.3 eV can differ, since a flatter band nearby can outweigh that state.", "The rest of the states lies in shells that aren't named, such as most elements' outer s, or in no orbital, as between the atoms. Most metals' empty p shells aren't projected on, so their neighbours' counts and shares take in part of that weight.", "The remaining notes are on the crystal's structure and ground state.", "The gap in r²SCAN+rVV10 is typically 20 to 30% too narrow, by our tests."], "values": {"filled_shells": {"K 3p": {"electrons_per_atom": 6.0, "centre_eV": -10.73, "lower_mark_eV": -10.9, "upper_mark_eV": -10.5}, "H 1s": {"electrons_per_atom": 0.5, "centre_eV": -5.32, "lower_mark_eV": -8.6, "upper_mark_eV": -1.1}, "C 2p": {"electrons_per_atom": 2.2, "centre_eV": -5.17, "lower_mark_eV": -7.5, "upper_mark_eV": -1.5}, "P 3p": {"electrons_per_atom": 1.1, "centre_eV": -4.75, "lower_mark_eV": -7.9, "upper_mark_eV": -1.8}, "O 2p": {"electrons_per_atom": 4.9, "centre_eV": -2.62, "lower_mark_eV": -6.9, "upper_mark_eV": -0.3}}, "shares_within_0.3_eV_of_the_valence_band_top_percent": {"O 2p": 90, "C 2p": 6, "H 1s": 2, "the rest": 3}, "shares_within_0.3_eV_of_the_conduction_band_bottom_percent": {"C 2p": 45, "O 2p": 30, "H 1s": 10, "the rest": 14}, "shares_of_the_highest_filled_state_percent": {"O 2p": 86, "C 2p": 9, "H 1s": 1, "the rest": 3}, "shares_of_the_lowest_empty_state_percent": {"C 2p": 44, "O 2p": 31, "H 1s": 11, "P 3p": 1, "the rest": 14}}, "structure": {"cell": {"a": 8.464, "b": 8.869, "c": 9.807, "alpha": 113.42, "beta": 93.99, "gamma": 95.5}, "sites": [["K", "1a", 0, 0, 0], ["K", "1d", 0.5, 0, 0], ["K", "2i", 0.1738, 0.1804, 0.4479], ["K", "2i", 0.3295, 0.4409, 0.1866], ["H", "1g", 0, 0.5, 0.5], ["H", "1h", 0.5, 0.5, 0.5], ["H", "2i", 0.0657, 0.7841, 0.2623], ["H", "2i", 0.0834, 0.5024, 0.8967], ["H", "2i", 0.1949, 0.782, 0.528], ["H", "2i", 0.264, 0.5504, 0.831], ["H", "2i", 0.3759, 0.9109, 0.5478], ["H", "2i", 0.4464, 0.2537, 0.7808], ["C", "2i", 0.0513, 0.5948, 0.7285], ["C", "2i", 0.1495, 0.5914, 0.8621], ["C", "2i", 0.3065, 0.8435, 0.6013], ["C", "2i", 0.4019, 0.7129, 0.6144], ["P", "2i", 0.213, 0.1259, 0.7728], ["P", "2i", 0.2677, 0.792, 0.1387], ["O", "2i", 0.0422, 0.3022, 0.2562], ["O", "2i", 0.0581, 0.094, 0.6734], ["O", "2i", 0.0727, 0.4814, 0.6016], ["O", "2i", 0.1527, 0.7128, 0.2207], ["O", "2i", 0.1718, 0.7537, 0.9784], ["O", "2i", 0.2116, 0.2054, 0.9378], ["O", "2i", 0.2768, 0.9514, 0.7457], ["O", "2i", 0.2965, 0.9766, 0.2136], ["O", "2i", 0.34, 0.2188, 0.7123], ["O", "2i", 0.4081, 0.6955, 0.1099], ["O", "2i", 0.4321, 0.6078, 0.4862], ["O", "2i", 0.4452, 0.7117, 0.7361]], "relaxed_in": "r²SCAN+rVV10", "starting_structure": "a measured one from the Crystallography Open Database"}, "ground_state": {"method": "r²SCAN+rVV10", "program": "our DFT code", "energy_above_hull_meV_per_atom": 116, "magnetic_order": "none"}, "notes_on_the_results": {"notes": ["The highest energy at which K 3p holds most of the states is −10.42 eV, and the next band begins 1.20 eV above that."]}, "run_times": {"this_property": ["Our DFT code, r²SCAN+rVV10 single point with density of states (56 atoms, 3×3×3 k-mesh, 7×7×7 k-mesh for the density of states): 3.9 min on 16 vCPUs (AMD EPYC)."]}}